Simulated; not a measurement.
{"fragment": "SiH3CH3", "formula": "SiCH6", "covered_by": "PF3*, 5 in the cell, or 4.3 a nm²", "face": "CoSi(100)", "about": "Part of a network of reactions for the thermal atomic layer deposition of CoSi on itself. The slab was cut from the crystal at rev-vdW-DF2's lattice (a = 4.419 Å), and is 7.5 Å thick, with its lowest 50% of atoms held and Co and Si outermost. In rev-vdW-DF2 it had the lowest surface energy, by only 1 to 3%, of 29 endings of 6 low-index faces that aren't polar, each in its smallest cell, at chemical potentials midway between those of the film's equilibria with its two neighbouring solids. In rev-vdW-DF2's tests of this slab with Cl, CO and an adatom, a finer k-mesh than the energies' moved an energy of adsorption by up to 0.008 eV (0.5%), a wider cell (where the site was the same) by 0.005 eV (0.3%), and more held layers by 0.01 eV (0.7%), where the percentages are of those energies' mean size. The clean slab has no moment in rev-vdW-DF2, but r²SCAN+rVV10 has a magnetic state that is 20 meV an atom lower, which isn't used.", "method": "Plane-wave PAW DFT in our DFT code. rev-vdW-DF2 made the structures and vibrations, from starts that learned potentials proposed, and r²SCAN+rVV10, optB88-vdW and RPBE are single points on those structures. optB88-vdW is close kin to rev-vdW-DF2, so their agreement shows little. RPBE has no dispersion, so it binds large fragments too weakly, to the slab and to each other. A star marks what is adsorbed. Energies are electronic, with no zero-point energy unless they say so. PET-MAD ran with D3 dispersion. The slab is Co48Si48, with its lowest 48 atoms held, in a cell of 1.17 nm² by 27.5 Å, with a dipole correction. Its k-mesh is 2×2 shifted for structures and 3×3 for energies, which are extrapolated from a Gaussian smearing of 0.2 eV. Each energy had a search for lower electronic states. rev-vdW-DF2's also tested for a magnet, and the other methods have spin only where it found one. In a bond or a structure the slab's atoms are marked (s) and the layer's (l), and z is from the slab's highest atom under the layer alone. Atoms count as bonded within 1.22 times the sum of their covalent radii plus 0.1 Å, and hollows of different stacking aren't told apart. Wavenumbers are with the slab held still, so by the reduced mass the stretch of a bond to one of its atoms is too low, by up to about half where that atom is much the lighter. The layer is held still too, so the stretch of a heavy atom's bond to one of its light atoms can be several times too low. The layer's copies are spectators, and whatever the equation names is added to them. Every structure has that same count, which stay whole on the slab but are arranged anew, and its energy is taken against the layer alone, as its own search arranged it, which needn't be the lowest way. What is added can squeeze the spectators into the rest of a small cell, which can cost more than on a wide face at this coverage. Only a metal atom that is added, bare or in a complex, may bond to spectators, and not if one of its ligands is their like. Any other bond to one counts as another species, and so as another step. Whether such a layer would form, or last at a process's temperature, isn't tested here.", "the_layer_alone_in_rev-vdW-DF2": {"copies_by_their_bonds": {"P to 1 Co": 5}}, "known_errors": ["Against 9 binding energies of H, O and small molecules on Ru, Rh and Ir, derived from measurements, the mean absolute error was 0.33 eV (29% of the mean size) in rev-vdW-DF2, 0.49 (43%) in r²SCAN+rVV10, 0.33 (29%) in optB88-vdW and 0.29 (25%) in RPBE. In rev-vdW-DF2, all of them were too strong. RPBE's error is mostly that of NH₃ and two alkanes, which it binds too weakly or not at all. In rev-vdW-DF2, 7 differences between them of over 0.2 eV (0.61 on average) were 25% off, and 100% had the right sign. So rev-vdW-DF2 missed our pass mark (0.2 eV and 25%, with differences under 50% off and 85% right in sign). Trends between faces are barely tested. No measured case had a halogen, a precursor or a large ligand, or was on Mo or a compound.", "That check is of clean faces. Among spectators only two values were checked, water's binding among O on Ru and CO's barrier to burning among O on Rh (with 0.44 of a layer, against the measured 0.5), and the mean absolute error was 0.18 eV (20% of the mean size) in rev-vdW-DF2, 0.33 (37%) in r²SCAN+rVV10, 0.18 (21%) in optB88-vdW and 0.27 (30%) in RPBE. These are too few for a pass.", "A lower arrangement may exist. A fragment that is no step's reactant has seldom had such a start.", "Of 161 random states and tops on covered faces, a search twice as long from another seed found one lower by over 0.1 eV for 29 (18%), by 1.12 eV at most, and only a higher one for 25. It found one for 1 of the 2 that had none.", "In 14 random cases with no spin in the narrower cells, VASP's r²SCAN+rVV10 gave the saddles' heights over their two ends within 0.008 eV of this program's on average (1.0% of their mean size), and 0.04 eV at worst."], "search": "The learned potential PET-MAD relaxed 56 starts, and then 32 changes to the lowest. The starts brought the free molecule down onto the layer or into a hole in it, or took its poses from the clean face, so a lower form may lie behind a barrier. Some were set aside, as a spectator rose out of contact with the slab (7 starts). Another learned potential relaxed the lowest again. DFT relaxed 6 of the proposed structures.", "reaction": "SiH3CH3(g) → SiH3CH3*", "its_energy_eV": {"covered": {"rev-vdW-DF2": -1.12, "r²SCAN+rVV10": -1.31, "optB88-vdW": -1.16, "RPBE": -0.03, "range": "1.28 eV, 141% of their mean size (0.19 eV without RPBE)", "signs": "too near zero to tell"}, "clean": {"rev-vdW-DF2": -1.22, "r²SCAN+rVV10": -1.47, "optB88-vdW": -1.11, "RPBE": -0.52}}, "rise_from_the_clean_face_eV": {"rev-vdW-DF2": 0.1, "r²SCAN+rVV10": 0.16, "optB88-vdW": -0.04, "RPBE": 0.49, "range": "0.53 eV, 268% of their mean size (0.20 eV without RPBE)", "signs": "differ"}, "entrance": "PET-MAD pressed the molecule through the layer onto the slab and lifted it off in several ways, and DFT relaxed only the highest point of the lowest one or two, with the height of its centre held and springs that keep its bonds from stretching far, which can raise it. A point whose layer then moved by over 0.8 Å is passed over, so the easiest way in may be lower. It lay 3.8 Å from the slab, and at -0.24 eV against the free molecule in rev-vdW-DF2. So no clear barrier over the gas was seen, but the potential may hide one further in. The layer moved by up to 0.3 Å in that relaxation, so a point further in may lie higher.", "in_rev-vdW-DF2": {"bonded": "Si to 1 Co; H to 1 Co", "bonded_on_the_clean_face": "Si to 1 Co and 1 Si; H to 1 Si; H to 1 Co", "bonds_to_the_slab_Å": {"Si5–Co(s)": [2.51], "H7–Co(s)": [1.55]}, "own_bonds_Å": {"C1–H2": 1.1, "C1–H3": 1.1, "C1–H4": 1.1, "C1–Si5": 1.88, "Si5–H6": 1.49, "Si5–H7": 1.67, "Si5–H8": 1.49}, "bader_charge_e": 0.1, "bader_charges_e": {"C1": -0.71, "H2": 0.02, "H3": 0.04, "H4": 0.04, "Si5": 2.52, "H6": -0.65, "H7": -0.51, "H8": -0.65}, "work_function_eV": {"the_layer_alone": 5.52, "with_it": 5.25}, "wavenumbers_cm-1": "83 90 113 156 193 221 330 536 654 670 675 842 881 901 1175 1238 1403 1412 1771 2143 2163 2951 3029 3055", "to_the_nearest_spectators_Å": ["H3–F(l) 2.67", "Si5–F(l) 3.19", "H6–F(l) 3.19"], "structure_Å": "C1 0.00 0.00 3.95; H2 0.50 0.51 4.78; H3 -1.08 0.19 4.03; H4 0.18 -1.08 4.05; Si5 0.71 0.67 2.34; H6 2.17 0.38 2.31; H7 -0.26 -0.36 1.44; H8 0.44 2.13 2.27; Co(s) 0.09 0.04 -0.01; F(l) -2.79 -1.19 2.52; F(l) 2.88 2.83 3.20; F(l) 5.29 0.56 2.95"}, "doubts": ["Some of these results are doubtful; see the notes after them."], "notes_on_the_results": {"doubts": ["On PET-MAD 10 of 40 starts of SiH3CH3* on the clean face broke up, so it may split as it lands. Its state is only the lowest that stayed whole."]}, "run_times": ["a search for a fragment's layers with the learned potential PET-MAD (132 atoms): 3,594 s on 16 vCPUs (AMD EPYC).", "anneals by molecular dynamics, and relaxations with a learned potential, and not DFT (116 atoms): 90 s on one shared H100.", "relaxations with a learned potential, and not DFT, 2 runs (116 to 124 atoms): 1 to 2 s each on one shared H100.", "rev-vdW-DF2 relaxation of a slab in our DFT code, 10 runs (116 to 124 atoms): 132 to 558 s each on 16 vCPUs (AMD EPYC, Intel Xeon).", "rev-vdW-DF2 single point on a slab in our DFT code, with a search for lower electronic states, 5 runs (116 to 124 atoms): 48 to 1,002 s each on 16 vCPUs (AMD EPYC, Intel Xeon).", "a search for a fragment's poses with the learned potential PET-MAD (104 atoms): 585 s on 16 vCPUs (AMD EPYC).", "a search for a fragment's poses among spectators with the learned potential PET-MAD (124 atoms): 1,045 s on 16 vCPUs (Intel Xeon).", "r²SCAN+rVV10 single point on a slab in our DFT code, with a search for lower electronic states, 3 runs (116 to 124 atoms): 183 to 554 s each on 16 vCPUs (AMD EPYC, Intel Xeon).", "optB88-vdW single point on a slab in our DFT code, with a search for lower electronic states, 3 runs (116 to 124 atoms): 63 to 100 s each on 16 vCPUs (AMD EPYC, Intel Xeon).", "RPBE single point on a slab in our DFT code, with a search for lower electronic states, 3 runs (116 to 124 atoms): 60 to 140 s each on 16 vCPUs (AMD EPYC, Intel Xeon).", "rev-vdW-DF2 force constants of an adsorbate by finite differences in our DFT code, 2 runs (124 atoms): 647 to 1,075 s each on 16 vCPUs (AMD EPYC, Intel Xeon).", "rev-vdW-DF2 relaxation with a molecule's height held in our DFT code, with the learned potential PET-MAD choosing the steps, 2 runs (124 atoms): 191 to 229 s each on 16 vCPUs (Intel Xeon)."]}